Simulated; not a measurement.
{"formula": "Mg2CdSeS2", "space_group": "Cmc2_1", "property": "point defect", "of": {"defect": "Mg vacancy"}, "method": {"name": "HSE06 supercell at one k-point, with the atoms held where r²SCAN+rVV10 left them after a search in PBEsol, and corrected for its size", "program": "VASP 6.6.1, with our DFT code for the band gap and the permittivities, and pydefect 0.10.1 for the correction", "known_error": "This sort of defect wasn't checked systematically, but donors' levels deeper than 0.1 eV were 0.3 eV from measured ones on average, and anion vacancies' 0.5 eV; it binds localised holes less deeply than our study in r²SCAN, by up to 2 eV in the widest gaps."}, "notes": ["Charges from +4 to −2 were calculated, in a supercell of 48 atoms whose images lie 9.7 Å apart. There, at one mean-value k-point, away from Γ, VASP relaxed 49 defect structures with PBEsol, and then, with r²SCAN+rVV10, the best at each charge that the defect held. A relaxation stops, often at its first step in the second functional, once it is predicted to gain under 4 meV more in the first or 8 meV in the second, and that gain is counted. One that runs out of steps may have up to 50 meV left. The size correction (after Kumagai and Oba) uses a static permittivity of 7.0 to 7.7 by axis.", "The remaining notes are on the crystal's structure and ground state.", "The gap in r²SCAN+rVV10 is typically 20 to 30% too narrow, by our tests."], "caution": "Some of these results are doubtful; see the notes after them.", "values": {"host_band_gap_eV": 3.44, "stable_charges": [4, 2, 0, -1, -2], "transition_levels": [{"charges": "+4/+2", "above_valence_band_eV": null, "below_conduction_band_eV": null}, {"charges": "+2/0", "above_valence_band_eV": 1.24, "below_conduction_band_eV": 2.2}, {"charges": "0/-1", "above_valence_band_eV": 1.54, "below_conduction_band_eV": 1.9}, {"charges": "-1/-2", "above_valence_band_eV": 1.55, "below_conduction_band_eV": 1.89}]}, "structure": {"cell": {"a": 12.379, "b": 7.112, "c": 6.644}, "sites": [["Mg", "8b", 0.1739, 0.1601, 0], ["Cd", "4a", 0, 0.3201, 0.4829], ["Se", "4a", 0, 0.3205, 0.8823], ["S", "8b", 0.1735, 0.1604, 0.3684]], "relaxed_in": "r²SCAN+rVV10", "starting_structure": "a calculated one from the Alexandria database"}, "ground_state": {"method": "r²SCAN+rVV10", "program": "our DFT code", "energy_above_hull_meV_per_atom": 59, "magnetic_order": "none"}, "notes_on_the_results": {"notes": ["VASP then ran HSE06 on eight of the defect's structures and on the perfect cell, with the atoms held. Those are the states that were stable in r²SCAN or might become so, and the hybrid hasn't tested any other charge. The valence-band top is the perfect cell's highest level, moved by r²SCAN's step from its k-point to the true top, and the gap of 3.4 eV is HSE06's by our DFT code.", "A hybrid can put a charge's structures and spins in another order than r²SCAN+rVV10 does, and tends to favour bonds between anions. So any other one that r²SCAN+rVV10 had relaxed was to be repeated too, if by r²SCAN+rVV10's differences of energy it would come within 0.2 eV of being stable in HSE06, or within 0.8 eV where it has more such bonds than r²SCAN+rVV10's choice. None came so near.", "As the Fermi level rises through the gap, the defect's charge goes from +4 to +2, then 0, then −1, then −2. (+2/0) lies 1.24 eV above the valence-band top and 2.20 eV below the conduction-band bottom. It takes more than one electron at once (negative U), and there the charge +1 lies 0.45 eV higher. (0/−1) lies 1.54 eV above the valence-band top and 1.90 eV below the conduction-band bottom. (−1/−2) lies 1.55 eV above the valence-band top and 1.89 eV below the conduction-band bottom.", "At a charge of −2, its 3 nearest S (at first 2.44 Å away) move about 0.05 Å inwards, and its nearest Se (at first 2.56 Å away) moves about 0.2 Å inwards. At a charge of −1, with one unpaired electron and 78% of the atoms' spin on one Se, its 3 nearest S (at first 2.44 Å away) move about 0.1 Å inwards, and its nearest Se (at first 2.56 Å away) moves about 0.2 Å outwards. At a charge of 0, one Se atom nearby moves 1.0 Å towards the site, and then has 1 S at 2.28 Å, 1 Mg at 2.69 Å and 1 Cd at 2.71 Å. At a charge of +2, one Se atom nearby moves 3.1 Å, into the empty site, and then has 3 S at 2.47 Å. At a charge of +4, one Se atom nearby moves 2.4 Å, into the empty site, and then has 2 S at 2.26 Å, and 5 atoms have between them formed 3 S–Se bonds of 2.25 to 2.30 Å.", "With self-interaction taken out, the study in r²SCAN traps a hole 1.96 eV from the valence-band top, at a charge of −1. Methods can differ by half an eV or more on such a carrier, even on one structure.", "At a charge of +2 and 0 at least one starting structure didn't settle, or rearranged the whole cell, and is left out. At a charge of 0 or above, the vacancy's holes can bond the anions around it in many ways. So further starting structures brought those anions together, or moved one towards the empty site. The most promising new structures, if any, were also relaxed in r²SCAN+rVV10, and count where it finds them clearly lower. A still lower one isn't ruled out. That near the valence-band top, and at so high a charge, (+4/+2) may not lie in the gap at all, given the error of the correction for the cell's size.", "At a charge of +2 it has in effect become Se on Mg's site beside a vacancy of Se. No barrier to that change was calculated, so a plain vacancy may persist, with other levels. Only the nearest neighbours are listed, so longer bonds may be left out.", "The charge −1 is stable by only 0.01 eV, which is within this method's error, so it may not be stable at all. In the study in r²SCAN, the last hole at a charge of +4 is bound hardly more deeply, if at all, than one that traps itself in the perfect crystal, which gains 0.27 eV with its self-interaction avoided. So it may belong or pass to the host, and that charge may not be stable. HSE06 often makes so wide a gap too narrow, by a few tenths of an eV or, in the widest, by over 2 eV, so levels may lie further from one edge or both than is given, and one just inside the true gap may be missed.", "At one or more charges, the potentials at the distant atoms, on which the correction for the supercell's size is aligned, disagree among themselves. So that correction is unusually uncertain there, and the values that it's likeliest to spoil aren't given."]}, "run_times": {"this_property": ["Our DFT code, r²SCAN single point, 2 runs (12 atoms): 8 s (36 k-points) and 43 s (128 k-points) on 4 vCPUs.", "Our DFT code, r²SCAN single point with band energies, 3 runs (12 atoms): from 18 s (36 k-points, bands at 4 k-points) to 36 s (36 k-points, bands at 63 k-points) on 4 vCPUs (Intel Xeon), summing to 77 s.", "Our DFT code, HSE06 single point with band energies (12 atoms, 36 k-points, bands at 1 k-point): 70 s on 16 vCPUs (Intel Xeon).", "Our DFT code, r²SCAN DFPT Γ-point phonons, permittivity and Born charges with their ground state (12 atoms, 72 k-points, further k-points of its own for the field's response): 35 s on 16 vCPUs (AMD EPYC).", "pydefect, finite-size charge corrections, 57 runs: 2 to 4 s each on 4 vCPUs, summing to 2.1 min.", "Its runs, timed or not, include those on the perfect crystal, and the semilocal search for the defect's structures."]}}